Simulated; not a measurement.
{"formula": "CuCoOS", "space_group": "P2_1/m", "property": "electric field gradients and quadrupole couplings", "method": {"name": "r²SCAN", "program": "dft", "known_error": "In our tests on 74 crystals, none a known magnet or with a U, 83 quadrupole couplings lay typically 10% from the measured ones, but small ones can be far off, and in four salts with nearly degenerate d orbitals Fe's Mössbauer splittings were mostly 1.6 to 3 times too large."}, "notes": ["The gradients are for atoms at rest. Vzz is the tensor's principal value of largest size. A coupling is the size of eQVzz/h, for the isotope's tabulated quadrupole moment Q (Stone, IAEA, INDC(NDS)-0833, 2021).", "The gradients are those of the magnetic state, whose order, uneven filling of the orbitals or slight distortion can give a site a gradient or an asymmetry that the structure's symmetry forbids. Where it makes a site's atoms differ, the largest is given. An NQR line leaves out the hyperfine field of that order, which would split it.", "The remaining notes are on the crystal's structure and ground state.", "Without a U, r²SCAN can turn an insulating sulfide or selenide with moments into a metal, as r²SCAN did GaV₄S₈ in our tests, though most such metals had no gap in HSE06 either.", "r²SCAN can give a metal moments that are too large, or that the real one lacks, and can choose the wrong order."], "caution": "Some of these results are doubtful; see the notes after them.", "structure": {"cell": {"a": 3.708, "b": 3.568, "c": 8.789, "beta": 90.17}, "sites": [["Cu", "2e", 0.245, 0.25, 0.4366], ["Co", "2e", 0.1246, 0.25, 0.9027], ["O", "2e", 0.7469, 0.25, 0.4822], ["S", "2e", 0.2835, 0.25, 0.1522]], "relaxed_in": "r²SCAN", "starting_structure": "a calculated one from the Open Quantum Materials Database"}, "values": {"sites": {"Cu": {"Vzz_1e21_V_per_m2": -6.68, "asymmetry": 0.44, "Vzz_axis": "along c", "isotope": "63Cu", "quadrupole_coupling_size_MHz": 35.6, "highest_NQR_line_MHz": 18.4}, "Co": {"Vzz_1e21_V_per_m2": 7.85, "asymmetry": 0.22, "isotope": "59Co", "quadrupole_coupling_size_MHz": 79.7, "highest_NQR_line_MHz": 17.0}, "O": {"Vzz_1e21_V_per_m2": -4.03, "asymmetry": 0.8, "isotope": "17O", "quadrupole_coupling_size_MHz": 2.5, "highest_NQR_line_MHz": 0.683}, "S": {"Vzz_1e21_V_per_m2": 1.01, "asymmetry": 0.41, "isotope": "33S", "quadrupole_coupling_size_MHz": 1.7, "highest_NQR_line_MHz": 0.873}}}, "ground_state": {"method": "r²SCAN", "program": "dft", "energy_above_hull_meV_per_atom": 468, "magnetic_order": "antiferromagnetic"}, "notes_on_the_results": {"notes": ["By Löwdin's projections, Cu's d orbitals hold 9.31 electrons, and dxy + dx²−y² − (dxz + dyz)/2 − dz² is −0.44, with z along the axis of Vzz. These counts move charge from anions to cations, so they compare only between sites with like neighbours, and to about 0.03 electron. A positive imbalance makes Vzz more positive, but uneven p orbitals, which aren't counted, often outweigh it.", "At Co, O and S, a coarser mesh of k-points may change the gradient by up to a quarter, or by 0.04 × 10²¹ V/m² where it is small.", "The remaining notes are on the crystal's structure and ground state.", "The crystal's relaxation began in space group P4/nmm with 8 atoms in the primitive cell, and didn't keep that symmetry."]}, "run_times": {"this_property": ["r²SCAN single point with electric field gradients, 2 runs (16 atoms, spin-polarised): 2.1 min (400 k-points) and 3.0 min (780 k-points) on 16 vCPUs (AMD EPYC).", "r²SCAN single point (16 atoms, 400 k-points, spin-polarised): 2.4 min on 16 vCPUs (AMD EPYC).", "Together these used 2.0 vCPU-hours."]}}